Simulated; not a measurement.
{"formula": "C7H7MnN7O", "space_group": "Cc", "property": "refractive index and optical absorption", "method": {"name": "r²SCAN+rVV10 by independent particles, moved to HSE06's gap, without excitons, local fields, phonons or spin–orbit coupling", "program": "dft", "known_error": "We have no test on magnets, and in our tests on 54 other crystals with direct gaps over 1.2 eV, it missed the refractive index measured below the gap by 3% on average."}, "notes": ["The onsets share the error of HSE06's gap. In our tests on eight chalcogenides of divalent manganese, HSE06 missed the measured gap by 0.3 eV on average, and was about 1 eV too narrow in the one oxide.", "The remaining notes are on the crystal's structure and ground state.", "r²SCAN makes azides too stable beside N₂. So an azide can seem stable though the real one would release energy by giving off N₂.", "Without a U, the gap in r²SCAN+rVV10 of a compound with moments on an open d shell can be several times too narrow.", "r²SCAN+rVV10 can choose the wrong magnetic order, or give one to a crystal that really has none."], "caution": "Some of these results are doubtful; see the notes after them.", "values": {"refractive_index_at_long_wavelengths": 1.86, "electronic_permittivity": 3.46, "refractive_index_at_589_nm": 1.94, "refractive_index_at_589_nm_by_polarisation": {"along b": 1.88, "at 12° from c": 1.89, "at 14° from a": 2.05}, "birefringence_at_long_wavelengths": 0.169, "birefringence_at_589_nm": 0.168, "abbe_number": null, "onset_of_direct_absorption_at_1_per_μm_eV": 2.51, "onset_above_band_gap_eV": 0.07, "onset_of_direct_absorption_at_10_per_μm_eV": 4.32, "direct_absorption_at_589_nm_per_μm": 0, "efficiency_of_an_ideal_solar_cell_0.5_μm_thick_by_direct_absorption_percent": 8.0}, "structure": {"cell": {"a": 11.218, "b": 11.21, "c": 8.487, "beta": 115.63}, "sites": [["Mn", "4a", 0.0006, 0.173, 0.002], ["C", "4a", 0.0941, 0.3964, 0.5924], ["C", "4a", 0.1395, 0.4866, 0.521], ["C", "4a", 0.1601, 0.2878, 0.6313], ["C", "4a", 0.2498, 0.4656, 0.4904], ["C", "4a", 0.2698, 0.2742, 0.597], ["C", "4a", 0.3127, 0.0624, 0.7222], ["C", "4a", 0.35, 0.1632, 0.6388], ["O", "4a", 0.4473, 0.1585, 0.6073], ["N", "4a", 0.0471, 0.0594, 0.3421], ["N", "4a", 0.1018, 0.1153, 0.2762], ["N", "4a", 0.1893, 0.2243, 0.0212], ["N", "4a", 0.2949, 0.2356, 0.1372], ["N", "4a", 0.3133, 0.3617, 0.5265], ["N", "4a", 0.4026, 0.2456, 0.2479], ["N", "4a", 0.4929, 0.5062, 0.4112], ["H", "4a", 0.0097, 0.4102, 0.6204], ["H", "4a", 0.0921, 0.4271, 0.9907], ["H", "4a", 0.1269, 0.2164, 0.6884], ["H", "4a", 0.2143, 0.0285, 0.637], ["H", "4a", 0.2899, 0.466, 0.9366], ["H", "4a", 0.3055, 0.0927, 0.8403], ["H", "4a", 0.3843, -0.0096, 0.7548]], "relaxed_in": "r²SCAN+rVV10", "starting_structure": "a measured one from the Crystallography Open Database"}, "ground_state": {"method": "r²SCAN+rVV10", "program": "dft", "energy_above_hull_meV_per_atom": 319, "magnetic_order": "antiferromagnetic"}, "notes_on_the_results": {"notes": ["Every transition is moved up by 1.34 eV, which makes the least direct gap 2.51 eV, as in HSE06. The band gap in HSE06 is 2.44 eV, and without phonons nothing is absorbed between the two.", "The transition across r²SCAN+rVV10's least direct gap, at Γ, is weak: its Kane energy 2|p|²/m is 0.03 eV, as a mean over polarisations. No transition at that point up to 3.0 eV higher has a mean Kane energy of 1 eV.", "Some polarisation reaches 1 per μm at 2.51 eV, and at 2.75 eV all of them do, a spread of 0.24 eV. The first polarisation lies nearly perpendicular to the ab plane and the last at 23° from a, 75° apart.", "Up to 10 eV, the mean ε₂, smoothed, has 6 peaks, of which the lowest in energy and the most prominent are 0.54 at 2.6 eV, 2.2 at 4.5 eV, 3.8 at 5.5 eV and 4.3 at 6.2 eV.", "The mean index rises by 0.1753 from 656 to 486 nm, for an Abbe number of 5.4, which doesn't count, since the crystal absorbs at or near those wavelengths.", "Sunlight (AM1.5G) offers 7.0 mA/cm² above the band gap of 2.44 eV, of which a film 500 nm thick on a mirror, with no reflection at its front, absorbs 4.1 by direct transitions. With only the radiative loss of a perfect absorber with that gap, a film's efficiency would be 8.0%. That is as uncertain as the absorption near the edge.", "The shift exceeds the gap that it corrects, so the strength of the absorption near the edge is uncertain. Where that absorption is strong, the index is uncertain too, even at long wavelengths. In a magnet one shift for all transitions is crude, and those within an ion's own shell, which colour many such crystals, are missing."]}, "run_times": {"this_property": ["HSE06 single point with band energies (46 atoms, 18 k-points, bands at 4 k-points, spin-polarised): 2.2 min on 16 vCPUs (AMD EPYC).", "r²SCAN+rVV10 single point with independent-particle optics, 2 runs (46 atoms, 100 k-points, spin-polarised): 3.6 min (1 k-point for the optics, 66 empty bands) and 45 min (125 empty bands) on 16 vCPUs (AMD EPYC).", "Together these used 14 vCPU-hours."]}}